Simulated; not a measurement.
{"formula": "YbMn2O5", "space_group": "Pbam", "property": "magnetic moments under pressure", "method": {"name": "r²SCAN+U (U = 1.7 eV on Mn), from cells of slightly less and more volume with the shape and atoms relaxed, at 0 K", "program": "dft", "known_error": "In our tests of r²SCAN on three strongly magnetic metals, the net moment's fall with pressure was within 12% of the measured one in two of them, but three times too small in YFe₂, and in 29 crystals whose d ln m/d ln V was 1 or more, another meta-GGA found no magnetic order in half, and typically differed by a factor of two in the rest."}, "notes": ["The remaining notes are on the crystal's structure and ground state.", "r²SCAN binds trivalent Yb too weakly, by about 0.6 eV for each Yb atom beyond its usual error, and divalent YbCl₂ by 0.4, in our tests against measurement. It also puts Yb's filled 4f levels too high, which narrows the gap of a compound of divalent Yb or closes it.", "The ground state's band edges weren't searched for again with spin–orbit coupling, so its gap with that may be too wide. The ground state's two gaps alone don't show whether spin–orbit coupling has inverted the bands.", "r²SCAN+U can choose the wrong magnetic order, or give one to a crystal that really has none."], "caution": "Some of these results are doubtful; see the notes after them.", "values": {"log_moment_slope_with_log_volume": 0.23, "hydrostatic_bulk_modulus_GPa": 168}, "structure": {"cell": {"a": 7.184, "b": 8.438, "c": 5.66}, "sites": [["Yb", "4g", 0.1333, 0.3293, 0], ["Mn", "4e", 0, 0, 0.2535], ["Mn", "4h", 0.0879, 0.6515, 0.5], ["O", "4f", 0, 0.5, 0.2686], ["O", "4g", 0.1634, 0.0572, 0], ["O", "4h", 0.1502, 0.0702, 0.5], ["O", "8i", 0.1083, 0.794, 0.2407]], "relaxed_in": "r²SCAN+U (U = 1.7 eV on Mn)", "starting_structure": "a measured one from the Crystallography Open Database"}, "ground_state": {"method": "r²SCAN+U", "program": "dft", "energy_above_hull_meV_per_atom": 0, "magnetic_order": "antiferromagnetic", "kind_of_order_is_decided_in_this_method": false}, "notes_on_the_results": {"notes": ["With 2% less and more volume (steps of 0.02 in ln V), and the shape and atoms relaxed, in the same magnetic order, the pressure changes by +3.43 and −3.30 GPa, which is a bulk modulus of 168 GPa. Each 1% of volume changes a by 0.58%, b by 0.24% and c by 0.18%.", "The integral of the spin density's size, which is 1.02 μB per atom, changes by −0.36% when squeezed and by +0.54% when stretched, so d ln m/d ln V is 0.23.", "Its elastic constants didn't settle whether the structure is mechanically stable, and these results are for it with its symmetry kept.", "Spin–orbit coupling may invert the bands, and these values, which leave it out, could then be far off.", "The remaining notes are on the crystal's structure and ground state.", "The magnetic order is undecided, since the lowest states are too close to rank with confidence.", "The ground state's Fermi level lies about 0.2 eV below a gap of about 1.5 eV, with 4 holes between them for every 32 atoms.", "The crystal comes out as a metal with its U, which suits insulators: a U favours moments, and an order of charges or orbitals that would open a gap can be missed."]}, "run_times": {"this_property": ["r²SCAN+U relaxation in a fixed cell, with its SCF unconverged, 8 runs (32 atoms, 280 k-points, spin-polarised): 12 to 20 min each on 16 vCPUs (Intel Xeon), summing to 2.1 h.", "r²SCAN+U relaxation in a fixed cell, 8 runs (32 atoms, 280 k-points, spin-polarised): from 31 min (5 steps) to 2.4 h (6 steps) on 32 vCPUs, summing to 12 h.", "Together these used 409 vCPU-hours."]}}